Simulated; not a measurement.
{"formula": "MgTe2", "space_group": "Pa-3", "property": "point defect", "of": {"defect": "interstitial H"}, "method": {"name": "HSE06 supercell at one k-point, with the atoms held where r²SCAN+rVV10 left them after a search in PBEsol, and corrected for its size", "program": "VASP 6.6.1, with our DFT code for the band gap and the permittivities, and pydefect 0.10.1 for the correction", "known_error": "This sort of defect wasn't checked systematically, but donors' levels deeper than 0.1 eV were 0.3 eV from measured ones on average, and anion vacancies' 0.5 eV."}, "notes": ["Charges from +1 to −1 were calculated, in a supercell of 48 atoms whose images lie 12.2 Å apart. There, at one mean-value k-point, away from Γ, VASP relaxed eleven defect structures with PBEsol, and then, with r²SCAN+rVV10, the best at each charge that the defect held. A relaxation stops, often at its first step in the second functional, once it is predicted to gain under 4 meV more in the first or 8 meV in the second, and that gain is counted. One that runs out of steps may have up to 50 meV left. The size correction (after Kumagai and Oba) uses a static permittivity of 12.5.", "Only the nearest neighbours are listed, so longer bonds may be left out.", "The remaining notes are on the crystal's structure and ground state.", "The gap in r²SCAN+rVV10 is typically 20 to 30% too narrow, by our tests."], "values": {"host_band_gap_eV": 1.82, "stable_charges": [1, -1], "transition_levels": [{"charges": "+1/-1", "above_valence_band_eV": 0.8, "below_conduction_band_eV": 1.02}]}, "structure": {"cell": {"a": 7.044}, "sites": [["Mg", "4a", 0, 0, 0], ["Te", "8c", 0.3868, 0.3868, 0.3868]], "relaxed_in": "r²SCAN+rVV10", "starting_structure": "a measured one from the Crystallography Open Database"}, "ground_state": {"method": "r²SCAN+rVV10", "program": "our DFT code", "energy_above_hull_meV_per_atom": 0, "magnetic_order": "none"}, "notes_on_the_results": {"notes": ["VASP then ran HSE06 on three of the defect's structures and on the perfect cell, with the atoms held. Those are the states that were stable in r²SCAN or might become so, and the hybrid hasn't tested any other charge. The valence-band top is the perfect cell's highest level, moved by r²SCAN's step from its k-point to the true top, and the gap of 1.8 eV is HSE06's by our DFT code. These values leave out spin–orbit coupling, which narrows the ground state's gap by 0.07 eV.", "As the Fermi level rises through the gap, the defect's charge goes from +1 to −1. (+1/−1) lies 0.80 eV above the valence-band top and 1.02 eV below the conduction-band bottom. It takes more than one electron at once (negative U), and there the charge 0 lies 0.26 eV higher.", "Counting from the valence-band top, the study from r²SCAN+rVV10's energies, in the same gap, has (+1/−1) at 0.82 eV.", "At a charge of +1, it has 1 Te at 1.73 Å. At a charge of −1, it has 1 Te at 1.73 Å."]}, "run_times": {"this_property": ["Our DFT code, r²SCAN single point, 2 runs (12 atoms): 5 s (32 k-points) and 13 s (108 k-points) on 4 vCPUs.", "Our DFT code, r²SCAN single point with band energies, 3 runs (12 atoms): from 7 s (32 k-points, bands at 9 k-points) to 11 s (32 k-points, bands at 33 k-points) on 4 vCPUs, summing to 26 s.", "Our DFT code, HSE06 single point with band energies (12 atoms, 54 k-points, bands at 1 k-point): 61 s on 16 vCPUs (AMD EPYC).", "Our DFT code, r²SCAN DFPT Γ-point phonons, permittivity and Born charges with their ground state (12 atoms, 5×5×5 k-mesh, further k-points of its own for the field's response): 54 s on 16 vCPUs (AMD EPYC).", "pydefect, finite-size charge corrections, 13 runs: 2 to 3 s each on 4 vCPUs, summing to 30 s.", "Its runs, timed or not, include those on the perfect crystal, and the semilocal search for the defect's structures."]}}